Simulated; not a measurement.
{"material": "amorphous WO₃", "defect": "F in place of O", "method": "These results are calculated by density functional theory, in the hybrid HSE06 unless a key names another functional. The film is modelled by 6 periodic cells, with no surface, which were chosen from 7 for a low energy and a wide gap. First the learned potential PET-MAD-S 1.6 quenched them from the melt at about 70 K/ps, with springs to keep hot anions from pairing. r²SCAN then aged each by keeping whichever of over 100 local disturbances lowered it, and r²SCAN+rVV10 relaxed it to zero stress. Plain r²SCAN then relaxed its atoms once more. Each site is a random O atom of a cell. The film only relaxes about the defect, and isn't melted or annealed with it, so an impurity that was there during growth may be bonded otherwise. Our plane-wave PAW DFT code relaxed each charge at fixed volume and spin, first in r²SCAN (500 eV) from distorted starts and from the neighbouring charges' structures, and then in HSE06 (450 eV) from the best of those, at Γ. Spin–orbit coupling and zero-point motion are left out. Charged cells have Kumagai and Oba's correction, and vertical levels that of Gake et al., both in our own code, with the film's dielectric constants from perturbation theory in r²SCAN, at Γ in one to three of its cells.", "known_error": "In our tests, mostly on vacancies, H and main-group guests in oxides and nitrides, a site's thermodynamic level in HSE06 moved by 0.05 eV in VASP at the same structures (root mean square), by 0.2 in a cell four times as large, and by 0.2 with 60% more starts, which moved a mean of six sites by 0.1. Most hardly moved, and a few by 1 eV or more. Those starts moved HSE06's vertical levels by 0.4 eV, and formation energies in both HSE06 and r²SCAN by 0.2, apart from two sites in Si₃N₄. Where we compared them, HSE06's gaps of such cells lay from about 1.5 eV under measured ones (SiO₂ and AlN) to about 1 over (Nb₂O₅), so whether a level near an edge is in a real film's gap isn't settled.", "check_against_measurements": "In HSE06, eleven vertical levels in amorphous oxides were 0.9 eV from measured absorption, photoemission and detrapping energies (root mean square), which misses our bar of 0.6, though an absorption also has the attraction that these leave out. The error in a change was 1.2 eV, against 2.1 for predicting none. HSE06's thermodynamic levels in two silicate glasses failed against redox potentials in melts: under 80% of pairs were in order, and changes were worse than predicting none. A melt compensates each charge and these cells don't, and the errors follow the defect's charge, by about 1 eV for each unit.", "definitions": "A level is the Fermi level at which two relaxed charges are equal in energy, whatever barrier lies between them. A vertical level keeps the atoms of its first charge, and has no attraction between electron and hole. Each method's edges are its own highest filled and lowest empty levels of the same cell with nothing added. They can be tail states, and they and the film's own traps can lie on the miscoordinated atoms that a fast quench leaves. U is the level at which a charge gains an electron less that at which it loses one. It is given only at sites where every carrier is on or beside the defect, so its mean needn't be the difference of the mean levels. A carrier counts as spread if under about half of it lies in a sphere of 15 atoms' volume. So small a cell can't hold a shallow, hydrogen-like state. A state with no unpaired electron is spin-restricted. Each method has its own state of each charge, which is the lowest that it found, except that one with a spread carrier has to be 0.7 eV lower to count, and one with a carrier trapped elsewhere 0.5 eV. Charges that weren't tried can be lower, as the film itself can trap further carriers. A bond is any contact within 0.45 Å of the covalent radii's sum that no third atom bridges at over 80°. Formation energies have the Fermi level at the method's own valence edge, and exchange atoms with F₂ molecules and O₂ molecules. They leave out what the glass itself gained, where undoing the defect shows a gain. An atom's spin or share is that in its Voronoi cell.", "charges_tried": ["+1", "0", "−1"], "site": "6 of 6", "place_angstrom": [1.98, 10.83, 3.9], "bonds_of_the_O_that_was_there_in_r2scan": "W at 1.69 Å", "the_host_cells_atoms_by_number_of_bonds_in_r2scan": {"O": {"1": 21, "2": 57, "3": 3}, "W": {"4": 4, "5": 10, "6": 13}}, "structure_before_relaxing_made_from_the_r2scan_host": {"lattice_angstrom": [[12.818, -0.626, 0.386], [-0.634, 13.418, -0.146], [0.397, -0.143, 13.068]], "positions_angstrom": {"O1": [1.51, 5.16, 4.54], "O2": [4.55, 10.48, 3.05], "O3": [9.74, 9.79, 2.03], "O4": [10.99, 12.22, 1.37], "O5": [0.11, 6.34, 6.6], "O6": [12.67, 10.28, 1.4], "O7": [3.08, 13.55, 7.87], "O8": [0.74, 8.16, 2.77], "O9": [7.07, 10.0, 2.17], "O10": [9.64, 12.09, 12.38], "O11": [1.46, 9.26, 10.87], "O12": [0.06, 8.62, 5.39], "O13": [5.07, 10.85, 0.42], "O14": [7.03, 4.53, 1.47], "O15": [9.37, 3.43, 2.21], "O16": [4.3, 1.3, 5.7], "O17": [1.73, 8.74, 7.62], "O18": [1.25, 0.39, 7.02], "O19": [3.68, 3.66, 4.48], "O20": [5.0, 13.12, 2.47], "O21": [11.99, 0.79, 12.95], "O22": [4.02, 8.7, 11.58], "O23": [7.78, 6.25, 3.57], "O24": [12.68, 12.21, 3.57], "O25": [4.4, 11.35, 11.08], "O26": [12.05, 1.22, 8.35], "O27": [2.11, 11.34, 6.67], "O28": [3.83, 9.26, 5.94], "O29": [6.47, 2.17, 0.2], "O30": [-1.19, 9.17, 7.66], "O31": [0.16, 3.59, 6.24], "O32": [1.64, 0.34, 9.79], "O33": [12.13, 8.07, 13.01], "O34": [10.97, 7.43, 2.47], "O35": [5.68, 8.25, 3.86], "O36": [4.65, 11.35, 7.49], "O37": [1.65, 1.95, 4.9], "O38": [4.26, 2.11, 2.54], "O39": [10.07, 9.41, 12.48], "O40": [11.84, 9.55, 3.78], "O41": [2.25, 11.33, 9.26], "O42": [6.48, 0.33, 7.08], "O43": [8.61, 3.79, -0.59], "O44": [3.12, 0.14, 3.64], "O45": [8.27, 9.63, 4.52], "O46": [7.62, 7.46, 6.26], "O47": [11.5, 10.67, 6.2], "O48": [10.76, 1.0, 2.56], "O49": [3.85, 9.32, 8.99], "O50": [3.88, 8.53, 1.45], "O51": [2.83, 11.77, 1.5], "O52": [11.77, -0.79, 10.61], "O53": [11.85, 0.47, 5.69], "O54": [2.2, 6.17, 1.03], "O55": [5.01, 5.5, 3.34], "O56": [4.21, 12.28, 4.95], "O57": [10.28, 10.19, 9.89], "O58": [10.66, 4.45, 6.4], "O59": [8.38, 12.39, 1.83], "O60": [3.65, 6.07, 6.01], "O61": [10.01, 11.61, 3.8], "O62": [8.9, 14.14, 9.65], "O63": [2.97, 7.12, 3.47], "O64": [6.19, 7.43, 1.42], "O65": [2.41, 10.97, 12.31], "O66": [12.0, 5.85, 4.47], "O67": [-0.27, 11.7, 8.21], "O68": [11.75, 3.27, 4.19], "O69": [9.22, 2.01, 4.72], "O70": [12.84, 6.61, 9.52], "O71": [7.07, 1.95, 2.59], "O72": [10.3, 7.69, 5.16], "O73": [7.84, -1.38, 4.37], "O74": [8.83, 7.29, 0.8], "O75": [4.69, 13.44, 13.09], "O76": [9.98, 12.03, 7.99], "O77": [1.44, 8.76, 0.42], "O78": [9.42, 1.2, 13.67], "O79": [9.31, 9.51, 7.31], "O80": [12.42, 10.51, 11.88], "W81": [10.42, 0.08, 0.76], "W82": [8.84, 8.55, 5.81], "W83": [10.17, 8.3, 1.12], "W84": [11.03, 10.37, 7.79], "W85": [3.24, 5.53, 4.47], "W86": [8.04, 2.96, 0.77], "W87": [10.68, 10.76, 11.52], "W88": [5.53, 9.05, 2.37], "W89": [1.42, 12.69, 8.39], "W90": [2.29, 7.68, 1.8], "W91": [10.35, 13.43, 9.11], "W92": [3.25, 9.88, 10.64], "W93": [4.38, 12.97, 6.67], "W94": [8.23, 11.22, 3.16], "W95": [5.67, 1.24, 1.8], "W96": [0.79, 9.82, 12.6], "W97": [4.19, 11.71, 12.94], "W98": [12.21, 4.47, 5.7], "W99": [10.27, 2.46, 3.47], "W100": [3.35, 1.84, 4.35], "W101": [12.07, 7.75, 4.24], "W102": [3.25, 11.8, 3.35], "W103": [0.23, 1.73, 6.3], "W104": [11.56, 11.19, 2.84], "W105": [6.52, 5.95, 2.47], "W106": [3.18, 10.04, 7.29], "W107": [0.15, 7.91, 7.59], "F108": [1.98, 10.83, 3.9]}}, "gap_in_hse06_ev": 3.77, "gap_in_r2scan_ev": 2.73, "levels": [{"charges": "+1/0", "above_valence_edge_in_hse06_ev": 3.65, "below_conduction_edge_in_hse06_ev": 0.12, "above_valence_edge_in_r2scan_ev": 2.74, "notes_on_hse06": ["Here the spin changes on the atoms beside the F, and hardly on the F itself."]}, {"charges": "0/−1", "above_valence_edge_in_hse06_ev": 3.22, "below_conduction_edge_in_hse06_ev": 0.55, "above_valence_edge_in_r2scan_ev": 2.67, "notes_on_hse06": ["Here a carrier lies mainly on the film's atoms beyond the defect's first neighbours at charge −1, in a trap that the film has anyway or that the defect made."]}, {"charges": "+1/−1", "above_valence_edge_in_hse06_ev": 3.43, "below_conduction_edge_in_hse06_ev": 0.33, "above_valence_edge_in_r2scan_ev": 2.7, "notes_on_hse06": ["Here a carrier lies mainly on the film's atoms beyond the defect's first neighbours at charge −1, in a trap that the film has anyway or that the defect made."]}], "vertical_levels": [{"from_charge": "0", "to_charge": "+1", "above_valence_edge_in_hse06_ev": 2.48, "below_conduction_edge_in_hse06_ev": 1.28}], "states_in_hse06": [{"charge": "+1", "unpaired_electrons": 0, "lowest_of_the_charges_tried_at_fermi_levels": "below 3.43 eV", "formation_energy_in_hse06_ev": -3.98, "formation_energy_in_r2scan_ev": -3.07, "correction_included_in_hse06_ev": 0.0, "bonds_of_the_added_F": "W at 1.85 Å", "unpaired_electrons_tried_in_either_method": [0], "starts": {"HSE06": 1, "r²SCAN": 7}, "largest_force_ev_per_angstrom": 0.031, "relaxed_positions_of_atoms_that_moved_over_0.15_angstrom": {"O2": [4.72, 10.71, 3.04], "O7": [2.96, 13.59, 8.02], "O13": [5.11, 10.54, 0.38], "O14": [7.13, 4.58, 1.08], "O15": [9.44, 3.47, 2.07], "O16": [4.02, 1.41, 5.95], "O18": [1.04, 0.53, 7.31], "O19": [3.6, 3.44, 3.94], "O20": [4.94, 13.38, 2.39], "O21": [12.11, 0.69, 12.9], "O22": [3.98, 8.53, 11.42], "O23": [7.62, 6.05, 3.41], "O25": [4.5, 11.17, 11.0], "O26": [11.64, 1.26, 8.48], "O28": [3.79, 9.42, 5.86], "O29": [6.77, 2.18, -0.25], "O31": [-0.06, 3.6, 6.35], "O32": [1.57, 0.17, 10.01], "O35": [5.63, 8.38, 3.78], "O36": [4.59, 11.48, 7.45], "O37": [1.37, 1.92, 5.09], "O38": [4.42, 2.31, 1.39], "O42": [6.29, 0.55, 7.29], "O43": [8.99, 3.79, -0.75], "O44": [3.23, 0.53, 3.44], "O50": [3.82, 8.65, 1.63], "O51": [3.06, 11.96, 1.4], "O52": [11.61, -0.85, 10.59], "O53": [11.67, 0.41, 5.88], "O55": [4.96, 5.38, 2.94], "O56": [4.25, 12.6, 4.94], "O58": [10.58, 4.6, 6.38], "O60": [3.91, 5.66, 5.76], "O62": [8.56, 13.81, 9.74], "O65": [2.55, 10.87, 12.3], "O69": [9.12, 2.03, 4.51], "O70": [13.02, 6.61, 9.52], "O71": [7.04, 2.15, 2.24], "O75": [5.15, 13.16, 12.87], "O78": [9.56, 1.21, 13.59], "W85": [3.25, 5.36, 4.25], "W86": [8.24, 3.01, 0.53], "W91": [10.06, 13.31, 9.15], "W93": [4.25, 13.14, 6.78], "W95": [5.81, 1.38, 1.24], "W97": [4.36, 11.54, 12.85], "W100": [3.05, 1.85, 4.57], "W102": [3.77, 12.18, 3.18], "W103": [-0.06, 1.76, 6.54], "W105": [6.5, 5.86, 2.18], "F108": [2.2, 11.38, 3.73]}}, {"charge": "0", "unpaired_electrons": 1, "carriers": "on or beside the defect", "formation_energy_in_hse06_ev": -0.33, "formation_energy_in_r2scan_ev": -0.34, "bonds_of_the_added_F": "W at 1.86 Å", "atoms_with_most_spin": [{"atom": "W102", "spin": 0.54, "from_the_added_atom_angstrom": 1.9, "bonds": "O at 1.85, F at 1.86, O at 1.88, O at 1.90, O at 1.95, O at 2.07 Å"}, {"atom": "W88", "spin": 0.12, "from_the_added_atom_angstrom": 4.2, "bonds": "O at 1.68, O at 1.83, O at 1.84, O at 1.96, O at 2.01 Å"}], "other_minima": [{"uncorrected_energy_over_this_in_hse06_ev": -0.29, "unpaired_electrons": 1, "carriers": "some trapped elsewhere in the film"}], "unpaired_electrons_tried_in_either_method": [1], "starts": {"HSE06": 2, "r²SCAN": 10}, "largest_force_ev_per_angstrom": 0.029, "relaxed_positions_of_atoms_that_moved_over_0.15_angstrom": {"O23": [7.77, 6.12, 3.65], "O64": [6.24, 7.36, 1.55], "W102": [3.4, 11.92, 3.24]}}, {"charge": "−1", "unpaired_electrons": 2, "carriers": "some trapped elsewhere in the film", "lowest_of_the_charges_tried_at_fermi_levels": "above 3.43 eV", "formation_energy_in_hse06_ev": 2.89, "formation_energy_in_r2scan_ev": 2.33, "correction_included_in_hse06_ev": 0.06, "bonds_of_the_added_F": "W at 1.85 Å", "atoms_with_most_spin": [{"atom": "W84", "spin": 0.67, "from_the_added_atom_angstrom": 5.6, "bonds": "O at 1.68, O at 1.99, O at 1.99, O at 2.01, O at 2.05, O at 2.18 Å"}, {"atom": "W96", "spin": 0.58, "from_the_added_atom_angstrom": 4.7, "bonds": "O at 1.81, O at 1.89, O at 1.92, O at 1.93, O at 2.09, O at 2.10 Å"}, {"atom": "W90", "spin": 0.13, "from_the_added_atom_angstrom": 4.2, "bonds": "O at 1.69, O at 1.84, O at 1.86, O at 1.87, O at 1.99 Å"}], "other_minima": [{"uncorrected_energy_over_this_in_hse06_ev": 0.26, "unpaired_electrons": 2}, {"uncorrected_energy_over_this_in_hse06_ev": 0.61, "unpaired_electrons": 2}, {"uncorrected_energy_over_this_in_hse06_ev": 0.62, "unpaired_electrons": 0}], "unpaired_electrons_tried_in_either_method": [0, 2], "starts": {"HSE06": 4, "r²SCAN": 11}, "largest_force_ev_per_angstrom": 0.052, "relaxed_positions_of_atoms_that_moved_over_0.15_angstrom": {"O2": [4.75, 10.73, 3.07], "O4": [11.1, 12.27, 1.49], "O7": [2.95, 13.65, 8.05], "O10": [9.7, 12.06, 12.52], "O13": [5.12, 10.51, 0.39], "O14": [7.13, 4.58, 1.08], "O16": [3.95, 1.46, 5.91], "O17": [1.72, 8.93, 7.48], "O18": [1.09, 0.59, 7.3], "O19": [3.52, 3.44, 3.86], "O20": [4.96, 13.4, 2.41], "O22": [3.98, 8.53, 11.39], "O23": [7.64, 6.03, 3.43], "O25": [4.57, 11.16, 11.0], "O26": [11.64, 1.25, 8.47], "O27": [2.13, 11.58, 6.66], "O28": [3.83, 9.49, 5.9], "O29": [6.78, 2.18, -0.23], "O31": [-0.02, 3.59, 6.38], "O32": [1.57, 0.14, 10.05], "O36": [4.62, 11.56, 7.46], "O37": [1.31, 1.91, 5.01], "O38": [4.4, 2.28, 1.35], "O42": [6.21, 0.67, 7.3], "O43": [9.03, 3.79, -0.7], "O44": [3.21, 0.52, 3.4], "O46": [7.6, 7.35, 6.12], "O50": [3.83, 8.66, 1.69], "O51": [3.1, 11.97, 1.4], "O52": [11.54, -0.83, 10.61], "O53": [11.66, 0.39, 5.89], "O55": [4.97, 5.36, 2.96], "O56": [4.22, 12.64, 4.94], "O58": [10.6, 4.57, 6.46], "O60": [3.87, 5.68, 5.73], "O62": [8.52, 13.89, 9.7], "O65": [2.61, 10.91, 12.29], "O68": [11.64, 3.26, 4.3], "O69": [9.08, 2.04, 4.58], "O70": [13.12, 6.62, 9.5], "O71": [7.02, 2.18, 2.25], "O75": [5.2, 13.15, 12.88], "O76": [9.77, 11.96, 8.02], "O79": [9.21, 9.32, 7.34], "W84": [10.9, 10.26, 7.84], "W85": [3.2, 5.38, 4.22], "W86": [8.26, 3.0, 0.57], "W89": [1.26, 12.65, 8.53], "W91": [10.01, 13.33, 9.15], "W93": [4.2, 13.21, 6.81], "W95": [5.81, 1.37, 1.25], "W97": [4.4, 11.53, 12.85], "W100": [2.99, 1.85, 4.51], "W102": [3.79, 12.19, 3.2], "W103": [-0.06, 1.75, 6.54], "W105": [6.5, 5.85, 2.2], "W106": [3.16, 10.23, 7.26], "F108": [2.21, 11.35, 3.71]}}]}